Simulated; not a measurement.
{"formula": "ScNiAs", "space_group": "F-43m", "property": "large polarons", "method": {"name": "r²SCAN, by Fröhlich's model and Feynman's solution of it, from the band masses, the Born charges and the vibrations at Γ", "program": "dft", "known_error": "In our tests on six simple semiconductors and halides, the electrons' coupling lay within 20% of the value that follows from measurements in five (listed by Devreese, arXiv:cond-mat/0004497) and was half of it in CuCl (whose measured phonon we took from memory), and holes, edges of d or f bands and compounds of Pb, Bi or Po weren't tested."}, "notes": ["Spin–orbit coupling is left out. Where an edge is made of the levels of As, other than s levels, it can change that carrier's mass severalfold, and the other values change with the mass.", "Masses are in electron masses, at the polar phonons' energy from each band edge, and α is the Fröhlich coupling. The model leaves out short-range forces, which can trap a carrier whatever its α."], "caution": "Some of these results are doubtful; see the notes after them.", "values": {"electron_frohlich_coupling": 0.264, "electron_polaron_binding_meV": 9.1, "electron_polaron_mass_m_e": 0.96, "hole_frohlich_coupling": 0.148, "hole_polaron_binding_meV": 5.1, "hole_polaron_mass_m_e": 0.39, "mean_longitudinal_polar_phonon_meV": 34}, "structure": {"cell": {"a": 5.793}, "sites": [["Sc", "4a", 0, 0, 0], ["Ni", "4c", 0.25, 0.25, 0.25], ["As", "4b", 0.5, 0.5, 0.5]], "relaxed_in": "r²SCAN", "starting_structure": "a calculated one from the Open Quantum Materials Database"}, "ground_state": {"method": "r²SCAN", "program": "dft", "energy_above_hull_meV_per_atom": 7, "magnetic_order": "none"}, "notes_on_the_results": {"notes": ["ε∞ is 15.99 and ε₀ is 19.6, and 1/ε∞ − 1/ε₀, as a mean over directions, is 0.0115. The longitudinal polar modes that screen most lie between 27 and 36 meV.", "Electrons, at X: the conductivity mass is 0.90, and α uses ⟨√m⟩² = 1.3. Summed over the polar modes, α is 0.26, and with a mean phonon of 34 meV the length √(ħ/2mω) is 9.1 Å. The polaron is bound by 9.1 meV, and its mass is 0.96. With the band's anisotropy, the coupling adds to the polaron's mass, to first order, as α = 0.35 would in a round band. By direction and band, the masses run from about 0.68 to 16 or more, so one mass stands for them only roughly.", "Holes, at Γ: the conductivity mass is 0.38, and α uses ⟨√m⟩² = 0.41, over 3 bands. Summed over the polar modes, α is 0.15, and with a mean phonon of 34 meV the length √(ħ/2mω) is 16.3 Å. The polaron is bound by 5.1 meV, and its mass is 0.39. By direction and band, the masses run from about 0.13 to 1.9 or more, so one mass stands for them only roughly.", "Each band within 0.12 eV of an edge is calculated out to 0.4 Å⁻¹ from it, and interpolated smoothly between the calculated directions. The conductivity mass is from the carriers' mean squared speed in those bands, by Boltzmann's weights. Their kT is set to two fifths of the phonons' energy, so that a parabolic band's current would be carried at that energy.", "For the coupling and the range of masses, a band is taken as a parabola in each direction, which understates α and the polaron's mass where it flattens further out. Where it doesn't reach the phonons' energy, the parabola is fitted where it comes nearest to that, and is rough. In the coupling, a split-off band counts by its Boltzmann factor at 300 K, or is left out if it's over 0.04 eV away and flat in some direction. A polaron's mass is the conductivity mass times the factor that Feynman's whole solution gives for the ellipsoid that best fits its band.", "With so narrow a calculated gap, ε∞ and a light band's mass can be far off, and the polarons' values with them.", "The remaining notes are on the crystal's structure and ground state.", "The crystal lies 7 meV per atom above another structure of this formula, one built by analogy with a form of ScNiP, in space group Pnma.", "At its size, the gap in r²SCAN is typically 20 to 40% too narrow, by our tests, and can be under half the real one."]}, "run_times": {"this_property": ["r²SCAN DFPT Γ-point phonons, permittivity and Born charges with their ground state (3 atoms, 432 k-points, further k-points of its own for the field's response): 21 s on 4 vCPUs (Intel Xeon).", "r²SCAN single point with band energies, 2 runs (3 atoms, 432 k-points): 6 s (bands at 56 k-points) and 6 s (bands at 49 k-points) on 4 vCPUs (Intel Xeon).", "r²SCAN single point with band energies (3 atoms, 432 k-points, bands at 169 k-points): 10 s on 4 vCPUs (Intel Xeon).", "Together these used 2.9 vCPU-minutes."]}}